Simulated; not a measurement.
{"formula": "VO", "space_group": "Pmmn", "property": "the elastic constants, and the bulk, shear and Young's moduli, in HSE06", "method": {"name": "small strains in HSE06, starting from the crystal as relaxed in HSE06", "program": "dft", "run_in": "HSE06", "as_run": ["The DFT code strained the relaxed crystal in HSE06. Its stresses aren't corrected for its coarse k-mesh, since r²SCAN may not hold this insulator's state."], "by_quantity": ["elastic constant C₁₁, elastic constant C₁₂, elastic constant C₁₃, elastic constant C₃₃, elastic constant C₄₄, elastic constant C₆₆: HSE06; in the listed cell's axes, as a mean over any domains of the calculated Pmmn structure"], "in_general": "The crystal is relaxed in HSE06, with D3 dispersion if its ground state is in HSE06+D3 or has layers, chains or molecules, and strained slightly along each independent direction, in its magnetic order. Each cell's atoms are relaxed on a coarse k-mesh, and r²SCAN's change of stress on a fine one corrects for that, except in magnetic, correlated or nearly gapless insulators. The moduli are Hill's means at 0 K. The DFT code relaxes the crystal and each strained cell's atoms, and gives the stresses. Our own scripts combine them and fit the constants.", "caveats": ["Real VO has many of both its V and its O sites empty. This is the ideal structure, with none empty."]}, "notes": ["The DFT code strained the relaxed crystal in HSE06. Its stresses aren't corrected for its coarse k-mesh, since r²SCAN may not hold this insulator's state."], "values": {"bulk_modulus_in_HSE06_in_GPa": 181, "shear_modulus_in_HSE06_in_GPa": 104, "Young's_modulus_in_HSE06_in_GPa": 262}, "structure": {"origin_choice": 2, "cell": {"a": 3.138, "b": 4.274, "c": 2.939}, "sites": [["V", "2a", 0.25, 0.25, 0.2126], ["O", "2b", 0.25, 0.75, 0.2829]], "relaxed_in": "HSE06", "starting_structure": "a calculated one from the Materials Project"}, "notes_on_the_results": {"notes": ["Elastic constants in GPa (atoms relaxed under strains of about 1%, x along a and y in the plane of a and b): C₁₁ = 383, C₁₂ = 48.4, C₁₃ = 182, C₂₂ = 420, C₂₃ = 47.3, C₃₃ = 289, C₄₄ = 59.1, C₅₅ = 197, C₆₆ = 65.7.", "A polycrystal, by Hill's mean: bulk modulus 181 GPa, shear modulus 104 GPa, Young's modulus 262 GPa, Poisson's ratio 0.26."]}, "run_times": {"this_calculation": ["HSE06 relaxation in a fixed cell for the elastic constants, 7 runs (8 atoms, 90 k-points, spin-polarised): from 30 s (1 step) to 4.6 min (3 steps) on 16 vCPUs (Intel Xeon), summing to 14 min."]}}